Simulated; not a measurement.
{"material": "amorphous Al₅₈Ge₃₅B₇ oxide", "family": "silicate glasses and oxynitrides", "design": {"base": "Al", "second": "Ge", "second_percent": 35, "third": "B", "third_percent": 7, "fourth": null, "fourth_percent": 0, "nitrogen": 0}, "nominal_atomic_percent": {"Al": 21.68, "B": 2.62, "Ge": 13.08, "O": 62.62}, "method": "One cell of this glass, which learned potentials quenched from the melt and DFT then relaxed. One cell's values scatter about the glass's. Springs kept the hot anions from pairing. So fast a quench leaves more disorder than a real glass has, and the composition may really crystallise or unmix. VASP then calculated the cells in r²SCAN+rVV10 at one k-point, without spin. A cell counts as relaxed if no force is over 0.15 eV/Å. A learned potential proposes how the ions follow a strain or a field, and directions in which it slides are pinned. That can leave one cell's modulus a fifth too high. The moduli are Voigt's averages, an upper bound. Neighbours are counted within 1.32 times the cation's usual distance to its three nearest anions, and their means are over the cations. The mean bond length averages each kind of bond's median. The formation energy is from the elements' crystals and molecules, whose runs had their own cutoff and k-meshes, with no correction. The electrons' responses are plain r²SCAN's. The spectrum is of independent electrons on a finer mesh, with the empty bands raised by HSE06's shift. Tauc's line is fitted where α is 30,000 to 200,000 per cm, and no gap is given where it ends well below the cells' lowest transitions. The index is at 633 nm, from ε∞ in a finite field, with that spectrum's dispersion.", "check_against_measurements": {"summary": "Against measurements on dense films and bulk glasses of oxides and oxynitrides, this method's mean error, and its root-mean-square error in a change, were: density 1% low and 5% (45 cases); Young's modulus 18% low and 21% (29 cases); index 1% high and 3% (34 cases); dielectric constant κ 3% low and 37% (76 cases); Tauc gap 13% low and 23% (31 cases, and 1 with no value). Over amorphous materials of all sorts, they were 1% high and 2% for 50 bond lengths, and 1% high and 13% for 53 coordination numbers. No formation energy or thermal conductivity was compared.", "properties": {"density": {"bar": "met", "least_change_taken_as_resolved": "12%"}, "Young's modulus": {"bar": "missed, with an error in a change of 21% (23% among films), against a bar of 11% and 64% for predicting no change", "least_change_taken_as_resolved": "26%"}, "refractive index": {"bar": "missed, with an error in a change of 4.1% among films, against a bar of 3.5% and 19% for predicting no change", "least_change_taken_as_resolved": "7%"}, "dielectric constant κ": {"bar": "missed, with an error in a change of 37% (45% among films), against a bar of 15% and 90% for predicting no change", "least_change_taken_as_resolved": "45%"}, "Tauc gap": {"bar": "missed, with an error in a change of 23%, against a bar of 9% and 39% for predicting no change", "least_change_taken_as_resolved": "26%"}, "mean bond length": {"bar": "missed, with an error in a change of 2.7% among films, against a bar of 2% and 22% for predicting no change", "least_change_taken_as_resolved": "4%"}, "mean coordination number": {"bar": "missed, with an error in a change of 13% (15% among films), against a bar of 10% and 69% for predicting no change", "least_change_taken_as_resolved": "17%"}}}, "atoms_in_the_cell": {"Al": 22, "B": 2, "Ge": 13, "O": 62}, "density_g_per_cm3": 3.525, "youngs_modulus_gpa": 103.5, "mean_coordination": 4.378, "mean_bond_length_angstrom": 1.779, "formation_energy_ev_per_atom": -2.569, "bulk_modulus_gpa": 77.289, "shear_modulus_gpa": 40.531, "failures": [], "structure_from_the_learned_potential": {"cubic_cell_side_angstrom": 10.667, "positions_angstrom": {"Al": [[7.972, 10.159, 4.455], [5.058, 0.143, 4.327], [4.966, 3.737, 0.378], [6.76, 6.434, 0.07], [10.401, 3.764, 8.624], [5.35, 7.77, 2.88], [7.109, 2.427, 5.493], [4.191, 5.716, 4.393], [8.11, 10.617, 9.166], [5.705, 8.824, 10.566], [1.934, 0.103, 4.797], [2.07, 1.992, 7.108], [0.989, 3.889, 0.963], [2.668, 4.524, 9.11], [2.752, 6.642, 6.663], [2.835, 2.785, 3.758], [7.354, 6.93, 5.193], [8.437, 10.053, 1.097], [1.727, 1.447, 1.695], [4.112, 3.625, 6.257], [6.474, 8.026, 7.904], [9.012, 9.267, 6.833]], "B": [[1.965, 7.914, 4.276], [5.274, 2.881, 3.527]], "Ge": [[9.75, 7.366, 0.237], [1.089, 5.477, 4.231], [10.045, 6.412, 6.484], [2.91, 10.457, 9.784], [9.492, 5.313, 2.419], [7.024, 3.79, 2.147], [6.084, 2.512, 8.464], [7.613, 4.889, 7.268], [3.024, 6.117, 1.173], [9.979, 1.165, 6.642], [1.902, 7.649, 9.4], [3.729, 9.683, 7.072], [9.263, 2.385, 0.37]], "O": [[5.264, 8.947, 7.049], [6.696, 2.784, 3.722], [3.093, 3.384, 7.863], [2.682, 0.785, 0.454], [9.87, 4.275, 1.06], [2.575, 4.67, 4.034], [3.641, 4.833, 10.632], [9.455, 5.08, 7.621], [3.634, 10.539, 5.501], [7.074, 6.592, 6.993], [5.226, 3.386, 2.102], [8.958, 0.697, 10.638], [9.668, 9.048, 0.374], [7.797, 5.187, 2.83], [9.108, 3.089, 9.477], [1.564, 9.362, 9.585], [6.378, 4.798, 0.58], [1.697, 9.198, 4.239], [6.744, 4.196, 8.589], [7.764, 8.634, 5.401], [0.269, 2.124, 0.99], [7.86, 2.48, 1.412], [2.792, 2.579, 5.577], [3.063, 0.47, 8.052], [9.401, 10.465, 5.493], [1.04, 5.815, 6.067], [1.835, 1.189, 3.441], [7.2, 4.269, 5.748], [7.088, 9.846, 10.601], [4.045, 6.448, 2.571], [5.835, 6.722, 4.265], [1.064, 0.717, 6.186], [3.038, 7.279, 4.939], [0.395, 6.864, 9.834], [1.117, 4.026, 9.767], [8.181, 10.113, 2.768], [2.632, 8.319, 7.4], [2.466, 6.156, 8.419], [8.397, 6.503, 10.262], [4.984, 2.555, 9.809], [1.477, 5.511, 1.516], [9.012, 6.267, 5.116], [4.422, 9.665, 9.799], [4.004, 5.427, 6.24], [7.05, 1.136, 8.443], [1.05, 7.1, 3.663], [2.372, 3.085, 1.953], [5.52, 2.571, 6.74], [6.056, 7.662, 1.256], [0.411, 2.554, 7.541], [10.201, 7.977, 7.11], [3.046, 7.5, 0.128], [10.461, 4.496, 3.67], [4.447, 1.713, 3.637], [7.808, 9.1, 8.147], [6.646, 0.607, 5.013], [5.102, 9.397, 3.342], [8.755, 2.293, 6.144], [9.573, 0.056, 7.963], [9.755, 6.943, 1.968], [5.93, 7.396, 9.458], [4.715, 3.901, 4.407]]}}, "structure_relaxed_by_dft": {"cubic_cell_side_angstrom": 10.632, "positions_angstrom": {"Al": [[7.942, 10.11, 4.445], [5.038, 0.125, 4.315], [4.936, 3.711, 0.389], [6.735, 6.391, 0.048], [10.369, 3.762, 8.597], [5.333, 7.732, 2.862], [7.085, 2.41, 5.483], [4.179, 5.697, 4.379], [8.084, 10.563, 9.138], [5.668, 8.779, 10.522], [1.928, 0.119, 4.78], [2.075, 1.985, 7.097], [0.995, 3.885, 0.954], [2.671, 4.514, 9.078], [2.757, 6.614, 6.651], [2.824, 2.801, 3.754], [7.339, 6.881, 5.167], [8.401, 10.024, 1.088], [1.722, 1.453, 1.708], [4.103, 3.61, 6.243], [6.444, 7.983, 7.861], [8.982, 9.243, 6.813]], "B": [[1.959, 7.909, 4.253], [5.249, 2.849, 3.518]], "Ge": [[9.723, 7.342, 0.201], [1.072, 5.463, 4.228], [10.017, 6.397, 6.472], [2.912, 10.451, 9.778], [9.46, 5.303, 2.408], [6.995, 3.774, 2.155], [6.051, 2.481, 8.445], [7.587, 4.854, 7.255], [3.002, 6.122, 1.158], [9.956, 1.166, 6.63], [1.914, 7.67, 9.324], [3.72, 9.665, 7.076], [9.232, 2.391, 0.361]], "O": [[5.228, 8.873, 6.985], [6.677, 2.762, 3.721], [3.103, 3.368, 7.844], [2.751, 0.758, 0.539], [9.837, 4.258, 1.05], [2.564, 4.669, 4.02], [3.631, 4.826, 10.597], [9.428, 5.065, 7.607], [3.625, 10.51, 5.498], [7.066, 6.56, 6.967], [5.199, 3.356, 2.1], [8.907, 0.705, 10.598], [9.625, 9.027, 0.343], [7.765, 5.183, 2.837], [9.058, 3.096, 9.431], [1.547, 9.381, 9.58], [6.358, 4.766, 0.584], [1.756, 9.202, 4.139], [6.686, 4.179, 8.57], [7.741, 8.59, 5.386], [0.285, 2.112, 0.961], [7.844, 2.47, 1.427], [2.777, 2.577, 5.564], [3.058, 0.501, 8.038], [9.368, 10.436, 5.475], [1.044, 5.783, 6.069], [1.792, 1.231, 3.451], [7.174, 4.258, 5.719], [7.052, 9.798, 10.566], [4.019, 6.437, 2.57], [5.819, 6.687, 4.246], [1.072, 0.693, 6.188], [3.02, 7.26, 4.938], [0.412, 6.859, 9.763], [1.12, 4.018, 9.735], [8.165, 10.077, 2.761], [2.606, 8.295, 7.415], [2.477, 6.131, 8.389], [8.37, 6.469, 10.192], [4.953, 2.515, 9.795], [1.455, 5.512, 1.516], [9.004, 6.241, 5.083], [4.416, 9.629, 9.696], [4.008, 5.408, 6.22], [7.016, 1.104, 8.4], [1.002, 7.101, 3.693], [2.374, 3.094, 1.938], [5.504, 2.547, 6.711], [6.033, 7.612, 1.24], [0.418, 2.548, 7.526], [10.188, 7.97, 7.084], [3.052, 7.513, 0.117], [10.425, 4.464, 3.65], [4.424, 1.682, 3.63], [7.773, 9.055, 8.116], [6.621, 0.588, 5.008], [5.083, 9.358, 3.313], [8.728, 2.302, 6.139], [9.539, 0.051, 7.947], [9.705, 6.936, 1.944], [5.896, 7.354, 9.411], [4.685, 3.875, 4.39]]}}, "run_times": ["melt and quench on the learned potential PET-MAD-S 1.6 (with VASP's single points, to correct its pressure), 6 runs (99 atoms): 6,794 to 10,158 s each on 4 vCPUs (AMD EPYC).", "r²SCAN+rVV10 relaxation in VASP, 6 runs (99 atoms): 348 to 4,603 s each on 16 vCPUs (AMD EPYC, Intel Xeon).", "r²SCAN response to a field in VASP, 4 runs (99 atoms): 641 to 2,269 s each on 16 vCPUs (AMD EPYC, Intel Xeon).", "r²SCAN+rVV10 force constants in VASP, 4 runs (99 atoms): 620 to 1,228 s each on 16 vCPUs (AMD EPYC, Intel Xeon).", "r²SCAN+rVV10 elastic constants in VASP, 5 runs (99 atoms): 1,313 to 2,722 s each on 16 vCPUs (AMD EPYC, Intel Xeon).", "HSE06 levels in VASP, 4 runs (99 atoms): 119 to 691 s each on 16 vCPUs (AMD EPYC, Intel Xeon).", "r²SCAN optical spectrum in VASP, 4 runs (99 atoms): 605 to 899 s each on 16 vCPUs (AMD EPYC, Intel Xeon).", "r²SCAN+rVV10 elastic constants in VASP, with no result: 1,123 s on 16 vCPUs (AMD EPYC)."]}